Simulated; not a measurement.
{"material": "amorphous Si₄₄H₃₀C₁₉O₇ at 2.209 g/cm³", "nominal_atomic_percent": {"C": 19.0, "H": 30.0, "O": 7.0, "Si": 44.0}, "how_its_cells_were_made": "Learned potentials (NEPs) cooled 6 melts of about 126 atoms (starting temperature 3100 to 3600 K) at 6.7 to 31 K/ps, at the stated density. Of several coolings of each, the amorphous one of lowest energy was annealed by the learned potential PET-MAD. The amorphous ones were 1 from NEP89 and 5 from the NEP fitted to PBEsol. VASP, in r²SCAN+rVV10 without spin, then relaxed each glass's atoms at 0 K. Springs hindered gas molecules from forming while it was hot, and O from bonding to C or H. The density is an input. So fast a quench leaves far more dangling bonds than a real film has, and the composition may really crystallise or unmix.", "cells": 6, "density": {"method": "It's an input.", "g_per_cm3": 2.21}, "pressure": {"method": "The static pressure at that density, in r²SCAN+rVV10 by our DFT code.", "known_error": "It was within 1.5 GPa of VASP's in 19 films. It depends on the quench, and isn't a prediction of a deposited film's stress.", "gpa": 0.4}, "thermal_conductivity": {"method": "Calculated by the harmonic theory of Allen and Feldman, in r²SCAN+rVV10 without spin, by our plane-wave PAW DFT code. That relaxed each cell's atoms again at its volume, to 0.003 eV/Å, and found its force constants by perturbation theory, at 500 eV and the k-point (¼, ¼, ¼). They were interpolated to 4×4×4 wavevectors, with the long-ranged forces of the Born charges. Those forces are left out in cells 2 and 4, and the levels there are smeared by 0.05 eV. A mode's diffusivity sums its couplings to the others by the heat flux, and we gave that sum's delta function a Gaussian's standard deviation of 1.3 to 1.6 meV, which is four spacings of the lower half of the modes. The modes have Bose–Einstein statistics, and the structure is frozen at every temperature. Anharmonicity, the long free paths of sound waves, any electrons' heat and a film's interfaces are left out.", "known_error": "It failed its check, and can read far too low. For 17 films of silicon nitride, silicon and carbon at room temperature, it gave a median 0.7 of the measured value, and 0.4 to 1.0 for eight in ten. It told them apart no better than one constant does. Hydrogenated silicon came out at a third of the measured value, and a bulk diamond-like carbon at under a tenth. Three carbon films read 0.8 to 1.5 at room temperature, and 0.4 to 0.9 at 100 K.", "numerical_tests": "In tests on ten networks' cells, more k-points moved the value at 300 K by 1% or less, and the Born charges' forces by up to 3%. Twice the atoms raised silicon's by 11%. VASP's force constants, with our own sum, agreed within about 1% in one cell.", "cautions": ["Some of these results are doubtful; see the notes after them."], "at_300_k_w_per_m_k": 0.618, "its_standard_error_over_the_cells": 0.02, "by_cell_at_300_k_w_per_m_k": {"1": 0.608, "2": 0.625, "3": 0.565, "4": 0.612, "5": 0.692, "6": 0.607}, "thermal_diffusivity_at_300_k_mm2_per_s": 0.331, "by_temperature_w_per_m_k": {"100 K": 0.303, "150 K": 0.427, "200 K": 0.513, "250 K": 0.574, "300 K": 0.618, "400 K": 0.676, "500 K": 0.71, "600 K": 0.731}, "notes_on_the_results": {"cautions": ["In cells 1 and 5, halving or doubling the Gaussian changes the value at 100 K by 10%.", "Cell 2: Its response to a field was very uneven, or off by over 10% by the program's estimate, so it was run again without the field."]}}, "minimum_thermal_conductivity": {"method": "Cahill and Pohl's formula, for comparison, with the speeds of sound from Voigt's averages of VASP's r²SCAN+rVV10 elastic constants. For those a learned potential proposed how the ions follow a strain.", "known_error": "For 17 films, the value at 300 K was a median 0.75 of the measured one, and 0.55 to 1.5 for eight in ten. It told them apart no better than one constant does.", "longitudinal_and_transverse_speeds_km_per_s": [7.22, 4.31], "at_300_k_w_per_m_k": 1.3, "at_high_temperature_w_per_m_k": 1.7}, "thermodynamics": {"method": "Our harmonic sums over the same r²SCAN+rVV10 modes of our DFT code, at constant volume.", "known_error": "They weren't checked against measurements. They leave out anharmonicity, expansion, the glass transition and the configurational entropy.", "heat_capacity_j_per_g_k": {"100 K": 0.252, "150 K": 0.428, "200 K": 0.589, "250 K": 0.728, "300 K": 0.844, "400 K": 1.02, "500 K": 1.13, "600 K": 1.21}, "vibrational_entropy_at_300_k_j_per_k_and_mole_of_atoms": 11.4, "zero_point_energy_mev_per_atom": 132.0}, "vibrations": {"method": "Our sums over the same harmonic r²SCAN+rVV10 modes and Allen–Feldman diffusivities of our DFT code, with the cells pooled. A participation ratio is 1 where all atoms share a mode's energy equally.", "known_error": "They weren't checked against measurements. In four cells of various glasses, VASP's wavenumbers agreed within about 5 cm⁻¹ (root mean square). So small a cell describes the lowest band poorly, and overstates a localised mode's participation ratio.", "columns": ["per cent of the modes", "their mean diffusivity in mm²/s", "per cent of the conductivity at 300 K", "their mean participation ratio at Γ", "per cent of the infrared intensity at Γ, by the Born charges of cells 1, 3, 5 and 6"], "by_wavenumber_per_cm": {"0 to 200": [12.6, 0.653, 44.3, 0.26, 0.8], "200 to 400": [22.2, 0.355, 37.3, 0.32, 2.6], "400 to 600": [16.8, 0.175, 10.8, 0.22, 5.1], "600 to 800": [19.2, 0.112, 5.0, 0.18, 39.7], "800 to 1000": [15.4, 0.108, 2.5, 0.14, 35.0], "1000 to 1200": [2.5, 0.014, 0.0, 0.03, 2.5], "1200 to 1400": [0.8, 0.002, 0.0, 0.02, 0.7], "1400 to 1600": [0.6, 0.014, 0.0, 0.03, 1.8], "1600 to 1800": [0.1, 0.007, 0.0, 0.01, 0.9], "1800 to 2000": [0.2, 0.007, 0.0, 0.01, 1.8], "2000 to 2200": [3.7, 0.005, 0.0, 0.01, 5.1], "2200 to 2400": [4.6, 0.004, 0.0, 0.01, 4.0], "2800 to 3000": [0.4, 0.001, 0.0, 0.01, 0.0], "3000 to 3200": [0.9, 0.001, 0.0, 0.01, 0.0]}}, "dielectric_response": {"method": "Perturbation theory in r²SCAN+rVV10 by our DFT code, on a shifted 2×2×2 mesh, with the ions' part from the harmonic modes at Γ. One soft mode can dominate that part in a cell, so these are medians over cells 1, 3, 5 and 6.", "known_error": "These weren't checked against measurements, and defect levels in a quenched cell's gap can inflate them. In 16 cells the electronic constant was a median 7% above that of a method in VASP, and the static one 11%.", "electronic_dielectric_constant": 6.66, "static_dielectric_constant": 9.4, "mean_born_charges_e": {"C": -2.54, "H": -0.51, "O": -2.25, "Si": 1.8}}, "run_times": ["r²SCAN+rVV10 relaxation, perturbation theory with a field and Allen–Feldman sums in our DFT code, 5 runs (125 to 127 atoms): 833 to 1,083 s each on 16 vCPUs (AMD EPYC).", "r²SCAN+rVV10 relaxation, perturbation theory and Allen–Feldman sums in our DFT code, 2 runs (127 atoms): 806 to 827 s each on 16 vCPUs (AMD EPYC)."]}